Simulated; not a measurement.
{"formula": "Ba2CePaSb4", "space_group": "P2/m", "property": "refractive index and optical absorption", "method": {"name": "r²SCAN+rVV10 by independent particles, moved to HSE06's gap, without excitons, local fields, phonons or spin–orbit coupling", "program": "dft"}, "notes": ["The remaining notes are on the crystal's structure and ground state.", "Few compounds of Pa have been made, so a missing competing phase is likelier than usual.", "r²SCAN leaves the 4f electron of trivalent Ce at the Fermi level, which can make an insulator a metal. A partly filled 4f shell has several states in r²SCAN, and a calculation can end in one that is up to 0.1 eV per atom above the lowest.", "The ground state's two gaps alone don't show whether spin–orbit coupling has inverted the bands.", "r²SCAN+rVV10 can choose the wrong magnetic order, or give one to a crystal that really has none."], "caution": "Some of these results are doubtful; see the notes after them.", "structure": {"cell": {"a": 8.028, "b": 4.65, "c": 8.313, "beta": 108.75}, "sites": [["Ba", "1a", 0, 0, 0], ["Ba", "1e", 0.5, 0.5, 0], ["Ce", "1f", 0, 0.5, 0.5], ["Pa", "1g", 0.5, 0, 0.5], ["Sb", "2m", 0.2527, 0, 0.7141], ["Sb", "2n", 0.2756, 0.5, 0.2906]], "relaxed_in": "r²SCAN+rVV10", "starting_structure": "a calculated one from the Alexandria database"}, "values": {"refractive_index_at_589_nm": null, "onset_of_direct_absorption_at_1_per_μm_eV": null}, "ground_state": {"method": "r²SCAN+rVV10", "program": "dft", "energy_above_hull_meV_per_atom": 3, "magnetic_order": "antiferromagnetic", "kind_of_order_is_decided_in_this_method": false}, "notes_on_the_results": {"notes": ["The unshifted direct gap is under 0.15 eV. The dipoles grow as one over that gap, and a shift doesn't shrink them, so the absorption near the edge can be far too high. So none of the figures in these notes is given as a value.", "Optical spectrum by independent particles, in the DFT code with r²SCAN+rVV10, without excitons, local fields, phonons or spin–orbit coupling. Every transition is moved up by 0.31 eV, which makes the least direct gap 0.40 eV, as in HSE06. The band gap in HSE06 is 0.34 eV, and without phonons nothing is absorbed between the two.", "The transition across r²SCAN+rVV10's least direct gap is forbidden or nearly so: its Kane energy 2|p|²/m is under 0.01 eV. The first one at that point whose mean Kane energy is 1 eV or more lies 0.90 eV higher.", "Averaged over polarisations, absorption reaches 1 per μm (10⁴ cm⁻¹) at 0.63 eV, which is 0.28 eV above the band gap of 0.34 eV, and 10 per μm at 1.28 eV. At 589 nm (2.10 eV) it is 40 per μm.", "The polarisations' onsets lie close together: their spread, from where one reaches 1 per μm to where all do, is 0.07 eV.", "Up to 7 eV, the mean ε₂, smoothed by 0.1 eV, has peaks of 14 at 1.8 eV and 9.6 at 5.1 eV.", "With the ions held, the mean permittivity is 13.98 in the static limit, for a long-wave index of 3.74 and a birefringence of 0.280. At 589 nm the mean refractive index is 3.35 (3.18 at 8° from a, 3.58 along b and 3.33 nearly perpendicular to the ab plane), with a birefringence of 0.404. That photon's energy lies above the direct gap, so the index there is the real part of a complex one, and can change fast with the wavelength. The mean index doesn't rise from 656 nm to 486, where it is 3.48 and 2.87, so it has no Abbe number.", "Sunlight (AM1.5G) offers 68.0 mA/cm² above the band gap of 0.34 eV, of which a film 500 nm thick on a mirror, with no reflection at its front, absorbs 61.5 by direct transitions. With only the radiative loss of a perfect absorber with that gap, the film's efficiency would be 6.2%.", "The shift exceeds the gap that it corrects, so the strength of the absorption near the edge is uncertain. In a magnet one shift for all transitions is crude, and those within an ion's own shell, which colour many such crystals, are missing. With Pa, spin–orbit coupling could lower the edge by anything from almost nothing to about 1.2 eV, and no value from this spectrum is corrected for that. If p, d or f levels of Pa and Sb form a band edge, spin–orbit coupling mixes them, which can brighten a weak or forbidden transition, though not one that parity forbids. r²SCAN+rVV10 misplaces the f levels of Ce and Pa, so the transitions from or to them are unreliable.", "The remaining notes are on the crystal's structure and ground state.", "The magnetic order is undecided, since the lowest states are too close to rank with confidence.", "In our tests on intermetallic compounds and pnictides of trivalent Ce, HSE06 closed so narrow a gap in about half, and widened it in most others. So the gap in r²SCAN+rVV10 can be too wide as well as too narrow, and the crystal may be a metal."], "on_the_method": {"known_error": "Our tests don't cover a spectrum that fails its checks."}}, "run_times": {"this_property": ["HSE06 single point with band energies, 3 runs (16 atoms, 20 k-points, spin-polarised): from 16 min (bands at 6 k-points) to 24 min (bands at 5 k-points) on 32 vCPUs (Intel Xeon), summing to 64 min.", "PBEsol+U single point, 2 runs (16 atoms, 6 k-points, spin-polarised): 37 to 45 s each on 4 vCPUs (Intel Xeon).", "PBEsol+U search for the lowest filling of the orbitals (16 atoms, 6 k-points, spin-polarised, light settings): 5.7 min on 4 vCPUs (Intel Xeon).", "r²SCAN+rVV10 single point with independent-particle optics, with its SCF unconverged (16 atoms, 160 k-points, 168 empty bands, spin-polarised): 17 min on 16 vCPUs (Intel Xeon).", "r²SCAN+rVV10 single point with independent-particle optics, 2 runs (16 atoms, 160 k-points, spin-polarised): 4.2 min (1 k-point for the optics, 90 empty bands) and 38 min (168 empty bands, k·p interpolation between the k-points) on 16 vCPUs.", "Together these used 50 vCPU-hours."]}}